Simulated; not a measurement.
{"formula": "Zr2Be2Zn", "space_group": "Cmmm", "property": "optical response and colour of a metal", "method": {"name": "r²SCAN", "program": "dft", "known_error": "In our tests on 21 metals, its reflectance near 633 nm missed the measured one by 4 percentage points in the median, but by 19 to 28 in copper, TiN and AuAl₂, and in an earlier test by 38 in VN."}, "notes": ["The spectrum is that of independent particles, without local fields or spin–orbit coupling. The free electrons' damping isn't calculated, but taken as 0.1 eV. The transitions between bands are smeared by 0.1 eV, and their lifetimes, which would smooth peaks and dips, are left out.", "A reflectance is a flat surface's at normal incidence, and the colour is that of its mirror reflection in daylight. They and ε are means over polarisations. The film is free-standing and has that mean ε, and the sunlight is AM1.5G. The sphere is far smaller than the wavelength, and a value for a range is a mean over photon energy.", "The lowest plasmon is taken as the first energy at which ε₁ rises through zero with an ε₂ under 2, or under 5 if that zero is sharp. The strongest peak of energy loss can lie far higher. Over 8 eV ε₁ often grazes zero, so the plasmon can be many eV wide, and another zero could have counted. Its energy hasn't been tested against measurement."], "values": {"unscreened_plasma_energy_of_free_electrons_eV": 3.84, "least_unscreened_plasma_energy_over_polarisations_eV": 3.72, "polarisation_of_plasmon_and_onset": "none, as they are those of the mean ε", "lowest_plasmon_eV": 16.36, "interband_onset_eV": null, "reflectance_percent": {"450 nm": 51, "550 nm": 52, "633 nm": 57, "650 nm": 58}, "permittivity_at_633_nm": {"ε1": -2.7, "ε2": 21}, "interband_ε2": {"0.5 eV": 29, "0.75 eV": 25, "1 eV": 18, "1.25 eV": 23, "1.5 eV": 34, "2 eV": 20, "3 eV": 13, "5 eV": 8.6}, "plasmonic_quality_−ε1/ε2_at_633_nm": 0.13, "colour_CIELAB": {"L*": 78, "a*": 4, "b*": 2, "C*": 4}, "sunlight_absorbed_by_an_opaque_piece_percent": 45, "daylight_through_a_10_nm_film_percent": 26, "width_of_hyperbolic_range_eV": 0.0, "absorption_of_a_small_sphere_in_water_um2_per_um3": {"400 to 700 nm": 16, "700 to 1350 nm": 4.5}, "mean_interband_ε2_from_800_to_2500_nm": 24}, "structure": {"cell": {"a": 3.774, "b": 12.43, "c": 3.297}, "sites": [["Zr", "4i", 0, 0.1298, 0], ["Be", "4j", 0, 0.296, 0.5], ["Zn", "2c", 0.5, 0, 0.5]], "relaxed_in": "r²SCAN", "starting_structure": "a calculated one from the Alexandria database"}, "ground_state": {"method": "r²SCAN", "program": "dft", "energy_above_hull_meV_per_atom": 0, "magnetic_order": "none"}, "notes_on_the_results": {"notes": ["The free electrons' plasma energy is 3.84 eV (3.7 along a, 4.0 along b and 3.8 along c). The mean ε₁ first rises through zero at 0.87 eV, but with an ε₂ of 24 that is too damped to count as a plasmon. The lowest zero that is sharp, or has little loss, is the plasmon at 16.36 eV.", "Up to 8 eV, the mean ε₂ of the transitions between bands has local peaks of 35 at 1.6 eV and 10 at 5.8 eV. It is already over 1 at 0.3 eV, the lowest energy that is looked at, so no onset is given. A clear window, in which it stays under 1 just above the plasmon, is looked for only where the plasmon lies under 5 eV.", "At 633 nm, depending on the polarisation, it reflects 55% along a, 56% along b and 60% along c, a contrast of 5 points.", "Between 0.5 and 5 eV, a small sphere of it in water absorbs with its most prominent peak at 4.44 eV, where its cross-section for each volume is 48 μm² per μm³ and ε is 0.32 + 5.9i for the polarisation that absorbs most. The sphere's plasmon needs ε₁ near −3.5 and a small ε₂.", "From 3.52 eV to 4.51 eV, ε₁ is negative for one polarisation and positive for another, and that is the widest of several such stretches. But to count as hyperbolic it has to be larger in size than ε₂ in both, and no such range is 0.05 eV wide. Within that stretch it comes nearest at 3.98 eV, where ε is 2.5 + 6.7i along a, −0.37 + 7.4i along b and −2.7 + 7.3i along c."]}, "run_times": {"this_property": ["r²SCAN single point with independent-particle optics (5 atoms, 792 k-points, 396-point k-mesh for the optics, 56 bands, k·p interpolation between the k-points): 56 s on 4 vCPUs (Intel Xeon)."]}}